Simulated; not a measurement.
{"formula": "La2Mg16Sn", "space_group": "R3m", "property": "orbital make-up of the electronic states", "method": {"name": "r²SCAN, with Löwdin's projections of the states", "program": "our DFT code", "known_error": "In our tests on 61 crystals, our DFT code and VASP agreed within 0.05 eV on a centre and 1 point on a share nine times in ten, but another choice of orbitals often changes a share by 10 to 60% of itself, and typically moves a centre by 0.1 eV, or by 0.3 for an early metal's d and 0.7 for a metal's p."}, "notes": ["Our DFT code projects the states on free atoms' orbitals, made orthogonal by Löwdin's method, and our own script averages over energy, so counts and shares are approximate.", "A shell's centre is the mean energy of the middle 80% of its filled states, over all its element's atoms, and its marks are the means around their 10% and 90% points. Its count includes its share of the bonds, so a formally empty shell has one too.", "Energies are from the Fermi level, and states are counted down to −12 eV, or −17 for La 5d, Sn 5s and Sn 5p. A shell may have gaps between its marks, so its centre is a mean and needn't be a level. Weight in a distant band can pull a mark far out, and the centre too.", "Densities of states are of both spins, and are converged to about 5%, except beside narrow peaks and in dips. Those at the Fermi level are averaged over about 0.1 eV, so beside a steep edge they take in its tail.", "The d shell of La is wide enough to take in part of the neighbours' states, so its weight in the filled states and at the Fermi level can be too high.", "The f shell of La is empty in the free atom, so its count is mixed in from other states, and its weight in the filled states and at the Fermi level depends much on the projection.", "These states are calculated without spin–orbit coupling, which would split Sn 5p."], "caution": "Some of these results are doubtful; see the notes after them.", "structure": {"cell": {"a": 10.329, "c": 15.183}, "sites": [["La", "3a", 0, 0, 0], ["La", "3a", 0, 0, 0.3443], ["Mg", "3a", 0, 0, 0.5811], ["Mg", "9b", 0.1646, 0.8354, 0.1601], ["Mg", "9b", 0.1653, 0.8347, 0.5056], ["Mg", "9b", 0.1715, 0.8285, 0.8509], ["Mg", "18c", 0.0297, 0.3628, 0.3386], ["Sn", "3a", 0, 0, 0.7751]], "relaxed_in": "r²SCAN", "starting_structure": "a calculated one from the Alexandria database"}, "values": {"filled_shells": {"La 5d": {"electrons_per_atom": 3.0, "centre_eV": -1.38, "lower_mark_eV": -3.6, "upper_mark_eV": -0.3}, "La 4f": {"electrons_per_atom": 0.1, "centre_eV": -0.89, "lower_mark_eV": -2.6, "upper_mark_eV": -0.1}, "Sn 5s": {"electrons_per_atom": 1.8, "centre_eV": -7.51, "lower_mark_eV": -8.4, "upper_mark_eV": -3.6}, "Sn 5p": {"electrons_per_atom": 4.0, "centre_eV": -2.63, "lower_mark_eV": -5.2, "upper_mark_eV": -1.0}}, "states_at_the_fermi_level_per_eV_per_atom": 0.31, "mean_states_per_eV_per_atom_in_ranges_from_the_fermi_level": {"−1.5 to 0 eV": 0.46, "−0.3 to 0 eV": 0.31, "0 to 0.3 eV": 0.39, "0 to 1.5 eV": 0.7}, "shares_at_the_fermi_level_percent": {"La 5d": 27, "La 4f": 4, "Sn 5p": 3, "Sn 5s": 1, "the rest": 65}, "states_at_the_fermi_level_per_eV_per_atom_of_its_element": {"La 5d": 0.8, "La 4f": 0.11, "Sn 5s": 0.047, "Sn 5p": 0.2}}, "ground_state": {"method": "r²SCAN", "program": "our DFT code", "energy_above_hull_meV_per_atom": 31, "magnetic_order": "none"}, "notes_on_the_results": {"notes": ["Within 1.5 eV of the Fermi level the density of states, per eV and atom and averaged over about 0.1 eV, is highest (2.72) at the upper end of that range. Within 1.5 eV of the Fermi level it is lowest (0.31) at −0.15 eV.", "The rest of the states lies in shells that aren't named, such as most elements' outer s, or in no orbital, as between the atoms. At the Fermi level it is so large that the named shells are a poor description. Most metals' empty p shells aren't projected on, so their neighbours' counts and shares take in part of that weight."]}, "run_times": {"this_property": ["Our DFT code, r²SCAN single point with density of states (19 atoms, 5×5×5 k-mesh, 9×9×9 k-mesh for the density of states): 83 s on 16 vCPUs (AMD EPYC)."]}}